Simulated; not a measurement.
{"formula": "NaBaLaCl6", "space_group": "P-31c", "property": "relaxed structure and formation energy", "method": {"name": "r²SCAN+rVV10", "program": "dft"}, "notes": ["A learned potential took the relaxation's first steps, and DFT finished it. No distortion of lower symmetry was looked for, except any that an order of spins or orbitals brings, so the crystal may be unstable against one.", "The hull is built from a list of measured and predicted phases of these elements, in the same method. Most of those were relaxed by a learned potential and then loosely by DFT, which in a few left the potential's cell as it was.", "The formation energy is relative to bcc Na, bcc Ba, double hcp La and Cl₂ molecules.", "Our list of phases has no other structure of this formula, so none was compared.", "The gap of a halide in r²SCAN+rVV10 is typically 25 to 35% too narrow, by our tests."], "values": {"formation_energy_eV_per_atom": -2.662, "energy_above_hull_meV_per_atom": 106, "cohesive_energy_eV_per_atom": 4.38, "band_gap_eV": 5.27, "gap_is_direct": true, "least_direct_gap_eV": 5.27, "density_g_per_cm3": 2.94, "volume_Å3_per_atom": 32.1, "magnetic_order": "none", "dimensions_of_bonding": 3, "is_polar": false, "nearest_neighbours_Å": {"Na–Cl": 2.77, "La–Cl": 2.79, "Ba–Cl": 3.07}, "neighbours": {"Na": "6 Cl at 2.77 Å [NaCl₆ octahedron, angles 85 to 93°]", "Ba": "6 Cl at 3.07 Å [BaCl₆ octahedron]", "La": "6 Cl at 2.79 Å [LaCl₆ octahedron, angles 84 to 93°]", "Cl": "1 Na at 2.77 Å, 1 La at 2.79 Å and 1 Ba at 3.07 Å"}, "lowest_mixture_of_other_formulas": [{"formula": "Ba9La5Cl33", "space_group": "P-1", "share_of_atoms": 0.58, "formation_energy_eV_per_atom": -2.97, "structure_is_from": "the Materials Project"}, {"formula": "NaCl", "space_group": "Fm-3m", "share_of_atoms": 0.222, "formation_energy_eV_per_atom": -2.147, "structure_is_from": "the Materials Project"}, {"formula": "LaCl3", "space_group": "P6_3/m", "share_of_atoms": 0.198, "formation_energy_eV_per_atom": -2.871, "structure_is_from": "the Materials Project"}], "energy_above_that_mixture_meV_per_atom": 106}, "structure": {"cell": {"a": 7.142, "c": 13.08}, "sites": [["Na", "2c", "1/3", "2/3", 0.25], ["Ba", "2b", 0, 0, 0], ["La", "2d", "2/3", "1/3", 0.25], ["Cl", "12i", -0.0025, 0.3549, 0.6312]], "relaxed_in": "r²SCAN+rVV10", "before_relaxation": {"source": "a calculated one from the Alexandria database", "space_group": "P-31c", "cell": {"a": 7.284, "c": 13.331}, "sites": [["Na", "2c", "1/3", "2/3", 0.25], ["Ba", "2b", 0, 0, 0], ["La", "2d", "2/3", "1/3", 0.25], ["Cl", "12i", 0.0055, 0.355, 0.6335]]}}, "notes_on_the_results": {"notes": ["Through its 6 Cl, Na shares edges with 3 La, and corners with 6 Ba. Through its 6 Cl, Ba shares corners with 6 Na and 6 La. Through its 6 Cl, La shares edges with 3 Na, and corners with 6 Ba.", "No moments survive from a start with parallel spins.", "The band gap is direct, at a point near k = (0.28, 0, 0). The conduction bands are as low at M, to within 0.01 eV. Here k is in the reciprocal axes of the conventional cell."], "on_the_method": {"known_error": "On compounds with a large volume per atom in our tests, it missed measured formation enthalpies by 0.06 eV per atom and volumes by 1.7% on average. Its competing phases and elements may have used any of our builds. Put on one zero, their energies agreed within 0.13 meV per atom in nine of ten, but about one magnetic run in fifty ended in another state."}}, "run_times": {"relaxation_and_ground_state": ["The learned potential PET-MAD, first guess at the structure, which DFT may not use (18 atoms): 12 s on 4 vCPUs (AMD EPYC).", "r²SCAN+rVV10 single point, 2 runs (18 atoms): 8 s (75 k-points) and 10 s (32 k-points, spin-polarised) on 16 vCPUs (Intel Xeon).", "r²SCAN+rVV10 relaxation (18 atoms, 32 k-points, 5 steps): 16 s on 16 vCPUs (Intel Xeon).", "r²SCAN+rVV10 single point with band energies, 2 runs (18 atoms, 32 k-points): 17 s (bands at 26 k-points) and 19 s (bands at 30 k-points) on 16 vCPUs (Intel Xeon).", "Together these used 19 vCPU-minutes."]}}